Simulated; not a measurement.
{"formula": "CrPd9Sn2", "space_group": "P4/mmm", "property": "magnetocrystalline anisotropy and orbital moments", "method": {"name": "r²SCAN with spin–orbit coupling, in the projected form, by second variation, summed by tetrahedra", "program": "dft", "known_error": "On 20 ferromagnetic metals in our tests, given their measured structures and orders, it had the measured easy direction for 16 and the anisotropy constant within a factor of two for 10, but another order can reverse its sign. r²SCAN has no unique form for spins that can tilt. On 60 random magnets with small cells, in the DFT code but with smearing, older PAW data and coarser k-meshes, the spin–orbit part in its multicollinear form, which we trust less, differed from the projected form's by a median of 21%, and had the other sign for 6. In the projected form, second variation came within 10% of self-consistent runs for 56 of the 58 of those that had both."}, "notes": ["In the calculated order, spins are opposed in all of the Cr–Cr pairs at 3.98 Å and in none at 5.63 Å. The real crystal's pattern can be another.", "The anisotropy is for 0 K, and includes the dipolar energy. We haven't tested the orbital moments against measurements.", "The remaining notes are on the crystal's structure and ground state.", "r²SCAN puts the magnetic metals Cr, Fe and Co too low in energy beside many of their compounds, so one that has been made can seem unstable, most of all where that element is among its competing phases.", "r²SCAN can give a metal moments that are too large, or that the real one lacks, and can choose the wrong order."], "structure": {"cell": {"a": 3.982, "c": 11.818}, "sites": [["Cr", "1a", 0, 0, 0], ["Pd", "1c", 0.5, 0.5, 0], ["Pd", "2e", 0, 0.5, 0.5], ["Pd", "2h", 0.5, 0.5, 0.3307], ["Pd", "4i", 0, 0.5, 0.1614], ["Sn", "2g", 0, 0, 0.3296]], "relaxed_in": "r²SCAN", "starting_structure": "a calculated one from the Alexandria database"}, "values": {"anisotropy_constant_MJ_per_m3": 0.5, "anisotropy_energy_meV_per_magnetic_atom": 0.58, "easy_axis": "c", "direction_is_clear_of_the_k_point_error": true, "orbital_moments_μB": {"spins along c": {"Cr": 0.014}, "spins along a": {"Cr": 0.012}}}, "ground_state": {"method": "r²SCAN", "program": "dft", "energy_above_hull_meV_per_atom": 20, "magnetic_order": "antiferromagnetic"}, "notes_on_the_results": {"notes": ["Spin–orbit coupling is added to the collinear state by second variation. In r²SCAN the spin moments within atomic spheres are Cr ±3.39 μB.", "The easy axis is c. Spins at right angles to it, along a, cost 0.58 meV per magnetic atom more, so K = 0.50 MJ/m³, to within about 0.02 from the k-points and how they are summed.", "In meV per magnetic atom, the energy along a less that along c is made of +0.60 from spin–orbit coupling in second variation with smearing, −0.04 from removing the smearing and +0.02 from the dipolar fields between the atoms (without a sample's shape). Half the change in each element's spin–orbit energy is Cr −0.02, Pd +0.46, Sn +0.17. That splits what two elements cause together equally between them, and would add up to the first part if second order were exact.", "Orbital moments are means over a site's atoms, projected on orthogonalised (Löwdin) atomic orbitals, in second variation, and positive where parallel to the atom's spin.", "The dipolar part is summed over the spin density of the run without spin–orbit coupling. It leaves out each atom's field on itself, taking an atom to be all the points that lie nearest to it.", "In its projected form, r²SCAN sees the spin density only along the direction that is being tested, so a tilt of the spins away from that direction has no exchange field.", "The finest k-mesh has 1,024 points. The directions' energies are summed on it by tetrahedra, which have no smearing but converge more slowly with the k-mesh. The density, the spin and orbital moments and the elements' shares have a Gaussian smearing of 0.1 eV. The PAW data and the cutoff, of 528 eV, are the defaults of the DFT code."]}, "run_times": {"this_property": ["r²SCAN single point (24 atoms, 128 k-points, spin-polarised): 79 s on 8 vCPUs (Intel Xeon).", "NumPy and SciPy, dipolar sum over the spin density: 23 s on 8 vCPUs (Intel Xeon).", "r²SCAN single point with force-theorem magnetic anisotropy, continued from the converged state, 2 runs (24 atoms, 128 k-points, spin-polarised): 4.3 min and 14 min (1,024-point k-mesh for the non-self-consistent bands) on 8 vCPUs (Intel Xeon).", "Together these used 2.6 vCPU-hours."]}}